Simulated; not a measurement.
{"formula": "NaIn", "space_group": "Fd-3m", "property": "Seebeck coefficient against doping and temperature", "of": {"carriers": "electrons"}, "method": {"name": "Boltzmann equation at a constant relaxation time, on HSE06's bands with spin–orbit coupling, as our own script fitted them to its levels and r²SCAN's", "program": "The DFT code and BoltzTraP2 26.3.1", "known_error": "In our tests on five undoped semimetals at 300 K, it had the wrong sign in two, and missed the measured coefficients by 8 to 79 μV/K, while it gave another, Fe₂VAl, a false gap of about 1 eV. In later tests with the DFT code on ScAs and WSi₂, whose bands overlap by over 1 eV, it had the right signs, and missed their small coefficients by up to 7 μV/K. Our only test on a doped crystal whose bands overlap by over 0.1 eV in r²SCAN was Cu₃SbSe₄, which is really a semiconductor, and there it missed measured coefficients by up to 370 μV/K."}, "notes": ["Each mass is that of one parabolic band with as many electrons and the same conductivity or Seebeck coefficient. Those are of the electrons alone, and count the undoped crystal's own among them.", "While one sign of carrier conducts, the coefficient depends on how the relaxation time changes with energy, and not on its length. The second set of values has scattering in proportion to the density of states, which in doped crystals missed measurements by more, nearly always falling short, and sometimes had the wrong sign. Among undoped semimetals it had the measured sign in CoSi, NbP, NbAs, TaAs and ScAs, but on r²SCAN's bands not in Fe₂VAl.", "Doping only moves the Fermi level in the static crystal's bands, which is crude at 10²¹ per cm³. Phonon drag and polarons are left out, and whether the crystal can be so doped or so heated isn't calculated."], "caution": "Some of these results are doubtful; see the notes after them.", "values": {"net_doping_per_cm3": [1e+18, 1e+19, 1e+20, 1e+21], "seebeck_coefficient_microvolt_per_K": {"300 K": [-14, -14, -15, -19], "600 K": [-26, -26, -28, -36], "900 K": [-34, -35, -37, -50]}, "seebeck_coefficient_with_scattering_by_density_of_states_microvolt_per_K": {"300 K": [4, 3, 2, -9], "600 K": [10, 9, 7, -13], "900 K": [12, 12, 10, -12]}, "conductivity_over_relaxation_time_1e18_per_ohm_m_s": {"300 K": [170, 170, 180, 240], "600 K": [180, 180, 180, 240], "900 K": [180, 190, 190, 240]}, "undoped_seebeck_coefficient_microvolt_per_K": {"300 K": -14, "600 K": -26, "900 K": -34}, "undoped_seebeck_coefficient_with_scattering_by_density_of_states_microvolt_per_K": {"300 K": 4, "600 K": 10, "900 K": 12}, "undoped_conductivity_over_relaxation_time_1e18_per_ohm_m_s": {"300 K": 170, "600 K": 180, "900 K": 180}, "undoped_carriers_of_each_sign_per_cm3": {"300 K": 4.9e+20, "600 K": 5.3e+20, "900 K": 5.8e+20}, "fermi_level_above_the_conduction_band_bottom_eV": {"300 K": [0.31, 0.31, 0.33, 0.45], "600 K": [0.31, 0.31, 0.32, 0.44], "900 K": [0.3, 0.3, 0.31, 0.44]}, "conductivity_mass_in_electron_masses": {"300 K": [0.15, 0.15, 0.16, 0.19], "600 K": [0.16, 0.16, 0.16, 0.19], "900 K": [0.17, 0.17, 0.17, 0.19]}, "seebeck_mass_in_electron_masses": {"300 K": [0.98, 0.99, 1.0, 1.2], "600 K": [1.0, 1.0, 1.0, 1.2], "900 K": [1.1, 1.1, 1.1, 1.3]}, "highest_power_factor_over_relaxation_time_1e10_W_per_m_K2_s": {"300 K": 8.3, "600 K": 31, "900 K": 62}, "doping_at_that_power_factor_per_cm3": {"300 K": 1e+21, "600 K": 1e+21, "900 K": 1e+21}, "seebeck_coefficient_at_that_power_factor_microvolt_per_K": {"300 K": -19, "600 K": -36, "900 K": -50}, "overlap_of_these_bands_eV": 0.92}, "structure": {"origin_choice": 2, "cell": {"a": 7.322}, "sites": [["Na", "8a", 0.125, 0.125, 0.125], ["In", "8b", 0.375, 0.375, 0.375]], "relaxed_in": "r²SCAN", "starting_structure": "a measured one from the Crystallography Open Database"}, "ground_state": {"method": "r²SCAN", "program": "dft", "energy_above_hull_meV_per_atom": 0, "magnetic_order": "none"}, "notes_on_the_results": {"notes": ["The bands are r²SCAN's, corrected by a fit to HSE06's own levels at 56 k-points. Near the edges the fit misses a point that is left out of it by about 4 meV, on average.", "The bands have an overlap of 0.92 eV, against an overlap of 0.89 eV in r²SCAN with spin–orbit coupling. A narrow gap or an overlap can change much with the method, and these results with it.", "Within 0.3 eV of their bottom, the conduction bands have minima at L (4 valleys) and at a point near k = (0.83, 0, 0) (6 valleys, 0.14 eV higher). Here k is in the reciprocal axes of the conventional cell. Valleys with a barrier of under 15 meV between them count as one.", "BoltzTraP2 interpolated the bands from 603 k-points that symmetry leaves distinct, and misses further points in and around the overlap by about 3 meV.", "If the real crystal has a gap, even HSE06 may leave it too narrow or closed, since the structure was relaxed without one, which can move the bonds that set it.", "The undoped crystal's own electrons and holes change the coefficient by 10 μV/K or more up to 10²¹ per cm³ at 300 K, up to 10²¹ at 600 K and up to 10²¹ at 900 K, and the second set's often at heavier doping and lower temperature too. Those values hang on the overlap, and on giving electrons and holes the same relaxation time.", "The undoped values hang on the overlap, and the coefficient above all on the assumption that electrons and holes have the same relaxation time. At 300, 600 and 900 K the two sets disagree even in its sign, so the bands alone don't settle it.", "The highest power factor is sought among the dopings of 10¹⁷ to 10²¹ per cm³ that give the coefficient the carriers' own sign, and leave the Fermi level within 0.5 eV of the overlap. At 300, 600 and 900 K it is still rising at one of those limits. At 300, 600 and 900 K its coefficient is under 100 μV/K in size, so the carriers' own conduction of heat would leave a poor thermoelectric.", "The remaining notes are on the crystal's structure and ground state.", "Learned potentials relaxed some other structures of this formula and put them higher, and DFT didn't calculate them, so one may still be lower."]}, "run_times": {"this_property": ["r²SCAN+SOC single point with band energies, 5 runs (4 atoms, 8×8×8 k-mesh): from 8 s (bands at 6 k-points) to 12 s (bands at 20 k-points) on 4 vCPUs (AMD EPYC), summing to 48 s.", "r²SCAN+SOC single point with band energies, 3 runs (4 atoms, 8×8×8 k-mesh): from 6 s (bands at 251 k-points) to 11 s (bands at 248 k-points) on 16 vCPUs (AMD EPYC), summing to 27 s.", "Gaussian-process model of a hybrid's correction to the bands, 3 runs: 1 to 2 s each on 4 vCPUs, summing to 5 s.", "HSE06+SOC single point with band energies, 2 runs (4 atoms, 4×4×4 k-mesh, light settings): 25 s (bands at 28 k-points) and 31 s (bands at 20 k-points) on 16 vCPUs (AMD EPYC).", "BoltzTraP2, band interpolation and Boltzmann transport (4 atoms, 7 bands, 603 irreducible k-points): 16 s on 4 vCPUs (Intel Xeon).", "BoltzTraP2, band interpolation and search for valleys (4 atoms, 7 bands, 603 irreducible k-points): 16 s on 4 vCPUs (AMD EPYC).", "Together these used 28 vCPU-minutes."]}}